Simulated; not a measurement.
{"formula": "Cu3MnS4", "space_group": "P-43m", "property": "magnetocrystalline anisotropy and orbital moments", "method": {"name": "r²SCAN with spin–orbit coupling, in the projected form, by second variation", "program": "dft", "known_error": "Our tests hardly cover such a crystal, and so don't give its error. r²SCAN has no unique form for spins that can tilt. On 60 random magnets with small cells, in the DFT code but with older PAW data and coarser k-meshes, the spin–orbit part in its multicollinear form, which we trust less, differed from the projected form's by a median of 21%, and had the other sign for 6. In the projected form, second variation came within 10% of self-consistent runs for 56 of the 58 of those that had both."}, "notes": ["The anisotropy is for 0 K, and includes the dipolar energy. We haven't tested the orbital moments against measurements.", "The remaining notes are on the crystal's structure and ground state.", "r²SCAN can choose the wrong magnetic order, or give one to a crystal that really has none."], "caution": "Some of these results are doubtful; see the notes after them.", "values": {"anisotropy_constant_MJ_per_m3": 0.042, "anisotropy_energy_meV_per_magnetic_atom": 0.041, "easy_axis": "c", "direction_is_clear_of_the_known_error": false, "orbital_moments_μB": {"spins along c": {"Cu": 0.01, "Mn": -0.011}, "spins along a": {"Cu": 0.007, "Mn": -0.01}}}, "structure": {"cell": {"a": 5.402}, "sites": [["Cu", "3c", 0, 0.5, 0.5], ["Mn", "1b", 0.5, 0.5, 0.5], ["S", "4e", 0.2673, 0.2673, 0.2673]], "relaxed_in": "r²SCAN", "starting_structure": "a calculated one, made by putting other elements into a structure from the Materials Project or the Crystallography Open Database and relaxing it with the learned potential PET-OMat"}, "ground_state": {"method": "r²SCAN", "program": "dft", "energy_above_hull_meV_per_atom": 38, "magnetic_order": "antiferromagnetic"}, "notes_on_the_results": {"notes": ["In the calculated order, spins are opposed in 1/3 of the Mn–Mn pairs at 5.40 Å and in 2/3 at 7.64 Å. The real crystal's pattern can be another.", "These values may be far off, even in sign, since it is an insulator whose Mn has 2 of one spin's d orbitals, and none of the other's, over 80% full.", "Spin–orbit coupling is added to the collinear state by second variation. In r²SCAN the spin moments within atomic spheres are Cu ±0.06 and 0.00; Mn ±2.29; S ±0.05 μB. Without spin–orbit coupling, and on a rough k-mesh, the gap is about 0.5 eV.", "The easy axis comes out as c. Spins at right angles to it, along a, cost 0.041 meV per magnetic atom more, so K = 0.042 MJ/m³, to within about 0.002 from the k-points and their smearing. K is less than semilocal functionals usually miss by in an insulator, so which direction is easier isn't settled. The order has less symmetry than the crystal, and this is for the domain whose spins are reversed by the shortest step along c and kept by that along a.", "In meV per magnetic atom, the energy along a less that along c is made of +0.051 from spin–orbit coupling in second variation and −0.010 from the dipolar fields between the atoms (without a sample's shape). Half the change in each element's spin–orbit energy is Cu +0.034, Mn +0.023, S −0.006. That splits what two elements cause together equally between them, and would add up to the first part if second order were exact.", "Orbital moments are means over a site's atoms, projected on orthogonalised (Löwdin) atomic orbitals, in second variation, and positive where parallel to the atom's spin.", "The dipolar part is summed over the spin density of the run without spin–orbit coupling. It leaves out each atom's field on itself, taking an atom to be all the points that lie nearest to it.", "In its projected form, r²SCAN sees the spin density only along the direction that is being tested, so a tilt of the spins away from that direction has no exchange field.", "The finest k-mesh has 600 points, with a smearing of 0.05 eV. The directions are compared by their free energies at that smearing. The PAW data and the cutoff, of 528 eV, are the defaults of the DFT code.", "The remaining notes are on the crystal's structure and ground state.", "Another structure of this formula, one built by analogy in space group I-42m, lies 23 meV per atom below the crystal.", "Without a U, the gap in r²SCAN of a compound with moments on an open d shell can be several times too narrow."]}, "run_times": {"this_property": ["r²SCAN single point (16 atoms, 75 k-points, spin-polarised): 34 s on 4 vCPUs (Intel Xeon).", "NumPy and SciPy, dipolar sum over the spin density: 16 s on 4 vCPUs (Intel Xeon).", "r²SCAN single point with force-theorem magnetic anisotropy, continued from the converged state (16 atoms, 75 k-points, 600-point k-mesh for the non-self-consistent bands, spin-polarised): 5.0 min on 4 vCPUs (Intel Xeon).", "Together these used 24 vCPU-minutes."]}}